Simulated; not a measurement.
{"formula": "YPtP", "space_group": "P6_3/mmc", "property": "orbital make-up of the electronic states", "method": {"name": "r²SCAN, with Löwdin's projections of the states", "program": "our DFT code", "known_error": "In our tests on 61 crystals, our DFT code and VASP agreed within 0.05 eV on a centre and 1 point on a share nine times in ten, but another choice of orbitals often changes a share by 10 to 60% of itself, and typically moves a centre by 0.1 eV, or by 0.3 for an early metal's d and 0.7 for a metal's p."}, "notes": ["Our DFT code projects the states on free atoms' orbitals, made orthogonal by Löwdin's method, and our own script averages over energy, so counts and shares are approximate.", "A shell's centre is the mean energy of the middle 80% of its filled states, over all its element's atoms, and its marks are the means around their 10% and 90% points. Its count includes its share of the bonds, so a formally empty shell has one too.", "Energies are from the Fermi level, and states are counted down to −12 eV, or −17 for Y 4d and P 3p. A shell may have gaps between its marks, so its centre is a mean and needn't be a level. Weight in a distant band can pull a mark far out, and the centre too.", "Densities of states are of both spins, and are converged to about 5%, except beside narrow peaks and in dips. Those at the Fermi level are averaged over about 0.1 eV, so beside a steep edge they take in its tail.", "The rest of the states lies in shells that aren't named, such as most elements' outer s, or in no orbital, as between the atoms. Most metals' empty p shells aren't projected on, so their neighbours' counts and shares take in part of that weight.", "The d shell of Y is wide enough to take in part of the neighbours' states, so its weight in the filled states and at the Fermi level can be too high.", "These states are calculated without spin–orbit coupling, which would split Pt 5d."], "structure": {"cell": {"a": 4.098, "c": 7.847}, "sites": [["Y", "2a", 0, 0, 0], ["Pt", "2c", "1/3", "2/3", 0.25], ["P", "2d", "1/3", "2/3", 0.75]], "relaxed_in": "r²SCAN", "starting_structure": "a calculated one from the Alexandria database"}, "values": {"filled_shells": {"Y 4d": {"electrons_per_atom": 2.0, "centre_eV": -3.34, "lower_mark_eV": null, "upper_mark_eV": -0.5}, "Pt 5d": {"electrons_per_atom": 8.9, "centre_eV": -4.2, "lower_mark_eV": -6.2, "upper_mark_eV": -1.9}, "P 3p": {"electrons_per_atom": 3.8, "centre_eV": -4.35, "lower_mark_eV": -6.9, "upper_mark_eV": -1.2}}, "states_at_the_fermi_level_per_eV_per_atom": 0.42, "mean_states_per_eV_per_atom_in_ranges_from_the_fermi_level": {"−1.5 to 0 eV": 0.44, "−0.3 to 0 eV": 0.3, "0 to 0.3 eV": 0.44, "0 to 1.5 eV": 0.39}, "shares_at_the_fermi_level_percent": {"Y 4d": 61, "Pt 5d": 11, "P 3p": 10, "the rest": 18}, "states_at_the_fermi_level_per_eV_per_atom_of_its_element": {"Y 4d": 0.77, "Pt 5d": 0.14, "P 3p": 0.13}}, "ground_state": {"method": "r²SCAN", "program": "our DFT code", "energy_above_hull_meV_per_atom": 9, "magnetic_order": "none"}, "notes_on_the_results": {"notes": ["Part of Y 4d lies far down, among the s bands, which pull its lower mark down to −8.8 eV, so that isn't given as a value.", "Within 1.5 eV of the Fermi level the density of states, per eV and atom and averaged over about 0.1 eV, is highest (0.90) at −1.15 eV. It stays above half of that from −2.98 to −0.88 eV, which reaches beyond those 1.5 eV. Within 1.5 eV of the Fermi level it is lowest (0.19) at −0.50 eV.", "The remaining notes are on the crystal's structure and ground state.", "The crystal lies 9 meV per atom above another structure of this formula, one from the Materials Project in space group P-6m2."]}, "run_times": {"this_property": ["Our DFT code, r²SCAN single point with density of states (6 atoms, 500 k-points, 3,249-point k-mesh for the density of states): 20 s on 4 vCPUs (AMD EPYC)."]}}